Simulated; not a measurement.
{"material": "amorphous Fe₈₃B₁₂P₅", "nominal_atomic_percent": {"B": 12.0, "Fe": 83.0, "P": 5.0}, "how_its_cells_were_made": "The learned potential PET-OMat-S 1.0 cooled 4 melts of about 100 atoms (starting temperature 2300 to 2700 K) at 64 to 73 K/ps, with its pressure corrected to DFT's, to 45% of their starting temperature, and then to 300 K in a few ps. VASP, in r²SCAN at one k-point, with collinear spin from a ferromagnetic start, then relaxed each glass's atoms and volume at 0 K. So fast a quench leaves more disorder than a real glass has, and the composition may really crystallise or unmix.", "cell": "Number 2 of 4. One cell's values scatter about the glass's.", "atoms_in_the_cell": {"B": 11, "Fe": 81, "P": 5}, "structure": {"method": "A learned potential's quench, relaxed in r²SCAN by VASP.", "cubic_cell_side_angstrom": 10.278, "positions_angstrom": {"B": [[6.68, 8.21, 9.17], [9.88, 9.07, 6.89], [3.98, 6.97, 8.68], [1.9, 5.85, 4.03], [10.06, 8.33, 2.8], [9.19, 7.48, 6.67], [6.33, 1.61, 0.66], [5.2, 3.48, 3.26], [1.96, 9.86, 4.61], [0.14, 8.85, 9.99], [4.97, 7.35, 1.24]], "Fe": [[5.78, 7.74, 5.56], [1.76, 8.61, 6.39], [3.57, 0.42, 5.75], [1.26, 4.29, 8.19], [7.1, 10.04, 10.18], [0.39, 0.09, 3.25], [9.14, 5.32, 7.16], [8.62, 8.84, 8.7], [0.67, 6.22, 5.79], [5.63, 7.5, 3.16], [4.79, 8.69, 9.76], [3.92, 8.99, 4.17], [9.51, 1.64, 1.82], [8.05, 8.37, 3.23], [3.29, 8.6, 1.65], [9.96, 6.36, 3.5], [9.48, 4.94, 9.81], [7.98, 2.92, 6.41], [9.13, 9.42, 1.26], [3.33, 6.86, 5.23], [0.87, 0.66, 6.06], [5.31, 3.46, 7.61], [7.86, 9.05, 6.08], [1.29, 5.9, 9.99], [3.22, 4.09, 3.39], [5.03, 1.01, 9.6], [5.67, 6.3, 9.61], [2.86, 0.41, 2.85], [6.13, 9.65, 7.74], [0.94, 1.77, 8.31], [2.97, 0.17, 8.24], [6.71, 3.12, 1.99], [0.33, 3.19, 6.26], [4.73, 3.09, 5.35], [2.94, 2.36, 9.63], [5.33, 9.87, 1.8], [7.24, 4.52, 8.53], [0.66, 9.79, 8.33], [1.5, 2.52, 2.25], [6.84, 4.96, 5.97], [4.81, 5.84, 7.0], [9.32, 0.85, 9.68], [2.73, 4.6, 5.87], [5.17, 5.12, 1.76], [1.1, 7.92, 1.29], [6.99, 7.76, 0.97], [0.13, 7.21, 8.35], [3.37, 6.54, 0.3], [2.19, 2.11, 4.6], [1.69, 7.93, 3.71], [4.07, 8.37, 7.19], [8.12, 2.85, 0.19], [7.02, 7.05, 7.44], [8.94, 0.81, 7.12], [7.43, 0.7, 2.27], [0.54, 3.06, 0.14], [7.05, 1.78, 8.54], [9.26, 6.78, 1.22], [2.99, 4.19, 0.89], [1.19, 0.4, 0.48], [2.33, 6.46, 7.58], [8.4, 0.49, 4.53], [6.48, 1.06, 5.87], [3.4, 6.49, 2.7], [9.26, 4.11, 2.18], [5.18, 1.36, 3.73], [7.16, 3.02, 4.21], [2.28, 8.32, 9.32], [4.31, 2.23, 1.62], [9.74, 2.32, 4.15], [0.85, 4.17, 4.11], [9.27, 3.04, 8.38], [5.51, 3.48, 10.09], [7.42, 5.69, 3.07], [8.18, 6.73, 5.12], [3.66, 4.76, 8.86], [9.99, 8.63, 4.89], [7.36, 5.14, 0.73], [5.18, 5.37, 4.37], [1.22, 5.29, 2.0], [2.81, 2.5, 7.02]], "P": [[6.28, 9.62, 4.14], [8.08, 6.64, 9.4], [4.85, 1.31, 7.39], [8.93, 4.52, 4.77], [3.39, 0.16, 0.4]]}}, "density": {"method": "The volume that VASP's r²SCAN gave after the learned potential's quench.", "known_error": "Against 31 measured amorphous metals it was 3% high on average, and its root-mean-square error in a change was 9%.", "g_per_cm3": 7.34}}